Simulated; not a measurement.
{"formula": "La6WO12", "space_group": "R-3", "property": "point defect", "of": {"defect": "Nb on W's site"}, "method": {"name": "r²SCAN supercell at one k-point, searched from several starting structures in PBEsol, relaxed in VASP, given its energies by single points in our DFT code, corrected for its size, and set against HSE06's band edges", "program": "VASP 6.6.1 for the supercells' structures, with our DFT code for their energies, our DFT code for the band edges and the permittivity, and pydefect 0.10.1 for the correction", "known_error": "Twenty-four acceptors' levels were 0.26 eV from measured ones on average, and mostly too deep, and localised holes were up to 0.8 eV too deep; formation energies were 0.5 eV off for Schottky and Frenkel pairs, nearly all in halides, and a like calculation of neutral oxygen vacancies was 0.8 eV off. All those tests but the oxygen vacancies' had VASP's energies for the supercells, and not our DFT code's. The cells weren't relaxed again in our DFT code, which would usually change the energies only slightly."}, "notes": ["Charges from +1 to −1 were calculated, in a supercell of 57 atoms whose images lie 9.9 Å apart. There, at one mean-value k-point, away from Γ, VASP relaxed nine defect structures with PBEsol, and then, with r²SCAN, the best at each charge that the defect held. A relaxation stops, often at its first step in the second functional, once it is predicted to gain under 4 meV more in the first or 8 meV in the second, and that gain is counted. One that runs out of steps may have up to 50 meV left. The size correction (after Kumagai and Oba) uses a static permittivity of 20 to 29 by axis.", "Where Nb has a partly filled d or f shell, its levels are less sure, since r²SCAN misplaces such a shell.", "This Nb has no valence electron left to give once the defect's charge is −1, so at +1 the further holes are on the host's atoms. Only the nearest neighbours are listed, so longer bonds may be left out. In such a compound of W, HSE06's gap may be too wide as well as too narrow, and the levels' depths err with it. The edges' error also passes into the formation energies of charged states, and of those with a shallow or localised carrier.", "The remaining notes are on the crystal's structure and ground state.", "In a wide-gap oxide of Ti, V, Nb, Ta, Mo or W, the gap in r²SCAN is typically 0 to 15% below the measured edge of absorption, by our tests."], "caution": "Some of these results are doubtful; see the notes after them.", "structure": {"cell": {"a": 10.305, "c": 9.935}, "sites": [["La", "18f", 0.0477, 0.7916, 0.6487], ["W", "3a", 0, 0, 0], ["O", "18f", 0.0372, 0.8095, 0.4045], ["O", "18f", 0.04, 0.8649, 0.8937]], "relaxed_in": "r²SCAN", "starting_structure": "a calculated one from the Alexandria database"}, "values": {"host_band_gap_eV": 4.57, "stable_charges": [1, 0, -1], "transition_levels": [{"charges": "+1/0", "above_valence_band_eV": null, "below_conduction_band_eV": null}, {"charges": "0/-1", "above_valence_band_eV": null, "below_conduction_band_eV": null}], "formation_energy_with_fermi_level_at_valence_band_top_eV": {"+1": null, "0": null, "-1": 2.06}, "formation_energy_with_fermi_level_in_mid_gap_eV": -0.22, "growth_for_these_energies": {"favours_the_defect": "most", "chemical_potentials_from_elements_at_0_K_eV": {"Nb": -8.99, "W": -8.03}, "in_equilibrium_with": ["O₂ gas at 1000 K and 1 bar", "solid La₂O₃ from the Materials Project", "solid La₃NbO₇ from the Materials Project"]}, "unpaired_electrons": {"+1": null, "0": 1, "-1": 0}}, "ground_state": {"method": "r²SCAN", "program": "our DFT code", "energy_above_hull_meV_per_atom": 0, "magnetic_order": "none"}, "notes_on_the_results": {"notes": ["Aligned by the mean electrostatic potential, HSE06's valence-band top lies 0.66 eV below r²SCAN's, and its conduction-band bottom 0.42 eV above r²SCAN's, whose gap is 3.49 eV with the supercell's settings. These values leave out spin–orbit coupling, which narrows the ground state's gap by 0.10 eV. Unless it is said below, a deep level stays put while those edges move, so its depth changes by that edge's shift.", "The formation energies and levels are from single points in our DFT code with r²SCAN, at the same k-point, on the structures that VASP relaxed: the perfect cell's and the defect's at charges of +1, 0 and −1, and also as the trapped hole distorts it. The elements' energies are our DFT code's too, as the chemical potentials are. The structures, the spins, the orbitals that decide which states count and the relaxation that follows a capture are VASP's. So are r²SCAN's own gap and band edges above, and the energy by which the perfect crystal traps a carrier, which therefore compares only roughly with the energies here.", "At a charge of −1, it has 6 O at 2.04 Å, where W had 6 O at 1.95 Å. At a charge of +1, it has 6 O at 1.89 to 2.20 Å, where W had 6 O at 1.95 Å, and lies 0.4 Å off the site, and two O have formed a bond of 1.52 Å. At a charge of 0 the defect has the localised hole. It is shared by two O, which close from 2.76 to 2.43 Å and hold 45% and 39% of its orbital.", "The following capture's numbers are only for information, and aren't settled, since the energy of one of its two charges isn't. At a charge of 0 the defect can capture an electron from the conduction-band bottom, which frees 3.75 eV. The atoms then move, by 3.1 amu^½ Å in mass-weighted distance, and give 1.29 eV to phonons, so the emission peaks at 2.45 eV. Of that relaxation, 0.36 eV is the correction for the cell's size, mostly for the ions' polarisation beyond it. The motion and its forces are only those within the cell. By the forces that set off that motion, the phonons' mean energy is 50 meV, and so the Huang–Rhys factor is 26. That makes the band 0.60 eV wide at half its height in the cold, and 0.69 eV at 300 K. The two states' parabolas cross 1.2 eV up, which is the classical barrier to capture without light. Any error in HSE06's gap passes into these energies.", "A hole traps itself beside it by 0.79 eV, and in the perfect crystal by 0.69 eV, both by VASP, so the defect hardly binds it, and the energy and levels at a charge of 0 aren't counted.", "These numbers aren't settled, and are only for information. With the Fermi level at the valence-band top, the formation energy came out at 1.24 eV at a charge of 0. A localised carrier's energy is from an orbital of the distorted cell without it, and moves with its band edge from r²SCAN to HSE06.", "O₂ is taken as no richer than at 1000 K and 1 bar, and all else is at 0 K. With the Fermi level less than 2.51 eV below the conduction-band bottom its energy is below zero, so it would form until it had pushed the Fermi level back.", "With two or more holes, this defect may have a lower structure than the search found, since two O atoms can then bond, and not every pair was tried. So the values that this is likeliest to change aren't given, and the others are for the structures that were found."]}, "run_times": {"this_property": ["Our DFT code, r²SCAN single point, 6 runs: from 10 s (19 atoms, 54 k-points) to 66 s (57 atoms, 1 k-point, charged cell) on 4 vCPUs, summing to 3.9 min.", "Our DFT code, HSE06 single point with band energies (19 atoms, 3×3×3 k-mesh, bands at 3 k-points): 98 s on 16 vCPUs (AMD EPYC).", "Our DFT code, r²SCAN single point with band energies, 2 runs (19 atoms, 81 k-points): 17 s (bands at 4 k-points) and 24 s (bands at 13 k-points) on 4 vCPUs.", "Our DFT code, r²SCAN DFPT Γ-point phonons, permittivity and Born charges with their ground state (19 atoms, 54 k-points, further k-points of its own for the field's response): 55 s on 16 vCPUs (AMD EPYC).", "pydefect, finite-size charge corrections, 13 runs: 2 to 4 s each on 4 vCPUs, summing to 33 s.", "Its runs, timed or not, include those on the perfect crystal, and any on an element, but not those behind its hull of competing phases."]}}